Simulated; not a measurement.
{"formula": "Ba2Sn3S8", "space_group": "C2/m", "property": "Bader charges", "method": {"name": "r²SCAN+rVV10, with Bader's analysis of the density", "program": "our DFT code", "known_error": "In our tests on over 100 crystals, our DFT code's and VASP's mean charges of an element differed by 0.01 e in the median, and by about 0.3 e at most, in perchlorates, where our DFT code's match a calculation with all the electrons."}, "notes": ["A Bader charge is not an oxidation state: in a salt it's usually smaller, and in an alloy it also counts how the atoms share the space.", "Our own script averages the atoms' charges, and gives any maximum of the density on a bond between two like atoms of a non-metal or metalloid to those atoms.", "The values leave out spin–orbit coupling.", "The remaining notes are on the crystal's structure and ground state.", "The gap in r²SCAN+rVV10 is typically 20 to 30% too narrow, by our tests."], "values": {"mean_charges_e": {"Ba": 1.52, "Sn": 1.73, "S": -1.03}, "mean_basin_volumes_Å3": {"Ba": 28.8, "Sn": 14.8, "S": 31.7}}, "structure": {"cell": {"a": 14.926, "b": 7.628, "c": 6.589, "beta": 108.4}, "sites": [["Ba", "4i", 0.2679, 0, 0.8303], ["Sn", "2a", 0, 0, 0], ["Sn", "4h", 0, 0.2596, 0.5], ["S", "4i", 0.1004, 0, 0.4006], ["S", "4i", 0.386, 0, 0.5208], ["S", "8j", 0.0977, 0.2309, 0.8912]], "relaxed_in": "r²SCAN+rVV10", "starting_structure": "a calculated one from the Alexandria database"}, "ground_state": {"method": "r²SCAN+rVV10", "program": "our DFT code", "energy_above_hull_meV_per_atom": 75, "magnetic_order": "none"}, "run_times": {"this_property": ["Our DFT code, r²SCAN+rVV10 single point with Bader charges (13 atoms, 120 k-points): 13 s on 16 vCPUs (AMD EPYC)."]}}